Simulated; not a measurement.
{"formula": "Hf3NbZn8", "space_group": "R3m", "property": "electric field gradients and quadrupole couplings", "method": {"name": "r²SCAN", "program": "dft", "known_error": "In our tests on 74 crystals, none a known magnet or with a U, 83 quadrupole couplings lay typically 10% from the measured ones, but small ones can be far off, and in four salts with nearly degenerate d orbitals Fe's Mössbauer splittings were mostly 1.6 to 3 times too large."}, "notes": ["The gradients are for atoms at rest. Vzz is the tensor's principal value of largest size. A coupling is the size of eQVzz/h, for the isotope's tabulated quadrupole moment Q (Stone, IAEA, INDC(NDS)-0833, 2021). A site's number counts its element's sites in the structure's order.", "Spin–orbit coupling is left out, which can move the gradients at and beside Hf. In our tests it moved some heavy elements' by next to nothing, and Bi's in Bi₂Se₃ by over half.", "The gradients are those of the magnetic state, whose order, uneven filling of the orbitals or slight distortion can give a site a gradient or an asymmetry that the structure's symmetry forbids. Where it makes a site's atoms differ, the largest is given. An NQR line leaves out the hyperfine field of that order, which would split it.", "The remaining notes are on the crystal's structure and ground state.", "r²SCAN can give a metal moments that are too large, or that the real one lacks, and can choose the wrong order."], "values": {"sites": {"Hf1": {"Vzz_1e21_V_per_m2": 1.02, "asymmetry": 0.0, "isotope": "177Hf", "quadrupole_coupling_size_MHz": 83.4, "highest_NQR_line_MHz": 17.9}, "Hf2": {"Vzz_1e21_V_per_m2": -1.08, "asymmetry": 0.0, "isotope": "177Hf", "quadrupole_coupling_size_MHz": 88.0, "highest_NQR_line_MHz": 18.8}, "Hf3": {"Vzz_1e21_V_per_m2": -5.4, "asymmetry": 0.0, "isotope": "177Hf", "quadrupole_coupling_size_MHz": 440, "highest_NQR_line_MHz": 94.3}, "Nb": {"Vzz_1e21_V_per_m2": -2.84, "asymmetry": 0.0, "Vzz_axis": "along c (towards a neighbouring Hf)", "isotope": "93Nb", "quadrupole_coupling_size_MHz": 22.0, "highest_NQR_line_MHz": 3.66}, "Zn1": {"Vzz_1e21_V_per_m2": 4.76, "asymmetry": 0.0, "isotope": "67Zn", "quadrupole_coupling_size_MHz": 14.0, "highest_NQR_line_MHz": 4.21}, "Zn2": {"Vzz_1e21_V_per_m2": 3.73, "asymmetry": 0.0, "isotope": "67Zn", "quadrupole_coupling_size_MHz": 11.0, "highest_NQR_line_MHz": 3.3}, "Zn3": {"Vzz_1e21_V_per_m2": 3.92, "asymmetry": 0.04, "isotope": "67Zn", "quadrupole_coupling_size_MHz": 11.6, "highest_NQR_line_MHz": 3.47}, "Zn4": {"Vzz_1e21_V_per_m2": 3.88, "asymmetry": 0.08, "isotope": "67Zn", "quadrupole_coupling_size_MHz": 11.4, "highest_NQR_line_MHz": 3.43}}}, "structure": {"cell": {"a": 5.105, "c": 25.142}, "sites": [["Hf", "3a", 0, 0, 0], ["Hf", "3a", 0, 0, 0.1263], ["Hf", "3a", 0, 0, 0.5038], ["Nb", "3a", 0, 0, 0.6285], ["Zn", "3a", 0, 0, 0.3141], ["Zn", "3a", 0, 0, 0.8146], ["Zn", "9b", 0.1674, 0.8326, 0.3972], ["Zn", "9b", 0.1666, 0.8334, 0.8984]], "relaxed_in": "r²SCAN", "starting_structure": "a calculated one, made by putting other elements into a structure from the Materials Project or the Crystallography Open Database and relaxing it with the learned potential PET-OMat"}, "ground_state": {"method": "r²SCAN", "program": "dft", "energy_above_hull_meV_per_atom": 9, "magnetic_order": "antiferromagnetic"}, "notes_on_the_results": {"notes": ["By Löwdin's projections, Nb's d orbitals hold 4.83 electrons, and dxy + dx²−y² − (dxz + dyz)/2 − dz² is −0.12, with z along the axis of Vzz. These counts move charge from anions to cations, so they compare only between sites with like neighbours, and to about 0.03 electron. A positive imbalance makes Vzz more positive, but uneven p orbitals, which aren't counted, often outweigh it.", "At Hf1, Hf2, Hf3, Zn1, Zn2, Zn3 and Zn4, a coarser mesh of k-points may change the gradient by up to a quarter, or by 0.04 × 10²¹ V/m² where it is small."]}, "run_times": {"this_property": ["r²SCAN single point with electric field gradients, 2 runs (24 atoms, spin-polarised): 3.4 min (256 k-points) and 5.4 min (675 k-points) on 16 vCPUs (AMD EPYC).", "r²SCAN single point (24 atoms, 256 k-points, spin-polarised): 3.5 min on 16 vCPUs (AMD EPYC).", "Together these used 3.3 vCPU-hours."]}}